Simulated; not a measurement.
{"formula": "VPd9Sn2", "space_group": "P4/mmm", "property": "electric field gradients and quadrupole couplings", "method": {"name": "r²SCAN", "program": "our DFT code", "known_error": "In our tests on 74 crystals, none a known magnet or with a U, 83 quadrupole couplings lay typically 10% from the measured ones, but small ones can be far off, and in four salts with nearly degenerate d orbitals Fe's Mössbauer splittings were mostly 1.6 to 3 times too large."}, "notes": ["The gradients are for atoms at rest. Vzz is the tensor's principal value of largest size. A coupling is the size of eQVzz/h, for the isotope's tabulated quadrupole moment Q (Stone, IAEA, INDC(NDS)-0833, 2021). A site's number counts its element's sites in the structure's order.", "Spin–orbit coupling is left out, which can move the gradients at and beside Sn. In our tests it moved some heavy elements' by next to nothing, and Bi's in Bi₂Se₃ by over half.", "The gradients are those of the magnetic state, whose order, uneven filling of the orbitals or slight distortion can give a site a gradient or an asymmetry that the structure's symmetry forbids. Where it makes a site's atoms differ, the largest is given. An NQR line leaves out the hyperfine field of that order, which would split it.", "The remaining notes are on the crystal's structure and ground state.", "r²SCAN can give a metal moments that are too large, or that the real one lacks, and can choose the wrong order."], "caution": "Some of these results are doubtful; see the notes after them.", "structure": {"cell": {"a": 3.966, "c": 11.858}, "sites": [["V", "1a", 0, 0, 0], ["Pd", "1c", 0.5, 0.5, 0], ["Pd", "2e", 0, 0.5, 0.5], ["Pd", "2h", 0.5, 0.5, 0.3302], ["Pd", "4i", 0, 0.5, 0.1588], ["Sn", "2g", 0, 0, 0.3298]], "relaxed_in": "r²SCAN", "starting_structure": "a calculated one from the Alexandria database"}, "values": {"sites": {"V": {"Vzz_1e21_V_per_m2": -1.98, "asymmetry": 0.0, "Vzz_axis": "along c", "isotope": "51V", "quadrupole_coupling_size_MHz": 2.49, "highest_NQR_line_MHz": 0.534}, "Pd1": {"Vzz_1e21_V_per_m2": -7.36, "asymmetry": 0.0, "isotope": "105Pd", "quadrupole_coupling_size_MHz": 117, "highest_NQR_line_MHz": 35.2}, "Pd2": {"Vzz_1e21_V_per_m2": -9.41, "asymmetry": 0.07, "isotope": "105Pd", "quadrupole_coupling_size_MHz": 150, "highest_NQR_line_MHz": 45.0}, "Pd3": {"Vzz_1e21_V_per_m2": -8.38, "asymmetry": 0.0, "isotope": "105Pd", "quadrupole_coupling_size_MHz": 134, "highest_NQR_line_MHz": 40.1}, "Pd4": {"Vzz_1e21_V_per_m2": -7.61, "asymmetry": 0.09, "isotope": "105Pd", "quadrupole_coupling_size_MHz": 121, "highest_NQR_line_MHz": 36.4}, "Sn": {"Vzz_1e21_V_per_m2": 0.6, "asymmetry": 0.0}}}, "ground_state": {"method": "r²SCAN", "program": "our DFT code", "energy_above_hull_meV_per_atom": 3, "magnetic_order": "antiferromagnetic"}, "notes_on_the_results": {"notes": ["By Löwdin's projections, V's d orbitals hold 3.64 electrons, and dxy + dx²−y² − (dxz + dyz)/2 − dz² is −0.13, with z along the axis of Vzz. These counts move charge from anions to cations, so they compare only between sites with like neighbours, and to about 0.03 electron. A positive imbalance makes Vzz more positive, but uneven p orbitals, which aren't counted, often outweigh it.", "The gradient at Pd1, Pd2, Pd3 and Pd4 is what is left of large parts that cancel. In our repeats of gradients over 0.3 × 10²¹ V/m² that passed our other checks, our DFT code's and VASP's sizes differed by over a quarter at 3 of 36 sites of Pd and 12 of 55 of Pt.", "At Pd1, Pd2, Pd3, Pd4 and Sn, a coarser mesh of k-points may change the gradient by up to a quarter, or by 0.04 × 10²¹ V/m² where it is small."]}, "run_times": {"this_property": ["Our DFT code, r²SCAN single point with electric field gradients, 2 runs (24 atoms, spin-polarised): 92 s (294 k-points) and 3.4 min (512 k-points) on 16 vCPUs (AMD EPYC).", "Our DFT code, r²SCAN single point (24 atoms, 294 k-points, spin-polarised): 2.0 min on 16 vCPUs (AMD EPYC).", "Together these used 1.8 vCPU-hours."]}}